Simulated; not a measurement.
{"formula": "SrLaSbTe", "space_group": "R3m", "property": "point defect", "of": {"defect": "La on Sr's site"}, "method": {"name": "HSE06 supercell at one k-point, with the atoms held where r²SCAN+rVV10 left them after a search in PBEsol, and corrected for its size", "program": "VASP 6.6.1, with our DFT code for the band gap and the permittivities, and pydefect 0.10.1 for the correction"}, "notes": ["Charges from +1 to −1 were calculated, in a supercell of 48 atoms whose images lie 12.4 Å apart. There, at one mean-value k-point, away from Γ, VASP relaxed ten defect structures with PBEsol, and then, with r²SCAN+rVV10, the best at each charge that the defect held. A relaxation stops, often at its first step in the second functional, once it is predicted to gain under 4 meV more in the first or 8 meV in the second, and that gain is counted. One that runs out of steps may have up to 50 meV left. The size correction (after Kumagai and Oba) uses a static permittivity of 14.7 to 19.0 by axis.", "Only the nearest neighbours are listed, so longer bonds may be left out.", "A shallow level's depth isn't the hybrid's own, since the model takes its mass and permittivity from the study in r²SCAN.", "The remaining notes are on the crystal's structure and ground state.", "Without spin–orbit coupling, a narrow gap in r²SCAN+rVV10 of a compound of Sb, Te, Hg or Tl can be too wide as well as too narrow.", "With spin–orbit coupling a gap in r²SCAN+rVV10 is usually too narrow, so it needn't be nearer the real one than the gap without."], "caution": "Some of these results are doubtful; see the notes after them.", "structure": {"cell": {"a": 4.674, "c": 22.954}, "sites": [["Sr", "3a", 0, 0, 0], ["La", "3a", 0, 0, 0.4928], ["Sb", "3a", 0, 0, 0.7514], ["Te", "3a", 0, 0, 0.2448]], "relaxed_in": "r²SCAN+rVV10", "starting_structure": "a calculated one from the Alexandria database"}, "values": {"host_band_gap_eV": 0.91, "stable_charges": [1, 0], "transition_levels": [{"charges": "+1/0", "above_valence_band_eV": 0.9, "below_conduction_band_eV": 0.01, "kind": "shallow donor"}]}, "ground_state": {"method": "r²SCAN+rVV10", "program": "our DFT code", "energy_above_hull_meV_per_atom": 66, "magnetic_order": "none"}, "notes_on_the_results": {"notes": ["VASP then ran HSE06 on two of the defect's structures and on the perfect cell, with the atoms held. Those are the states that were stable in r²SCAN or might become so, with any other spin that lay lowest in PBEsol but that neither of the two could hold, and the hybrid hasn't tested any other charge. The valence-band top is the perfect cell's highest level, moved by r²SCAN's step from its k-point to the true top, and the gap of 0.9 eV is HSE06's by our DFT code. These values leave out spin–orbit coupling, which narrows the ground state's gap by 0.20 eV.", "As the Fermi level rises through the gap, the defect's charge goes from +1 to 0. (+1/0) is shallow: no deeper state of its electron was found, and a hydrogen-like model with a calculated band mass of 0.32 free-electron masses binds it by roughly 0.014 eV. No negative state was found to be stable in the gap.", "Counting from the valence-band top, the study from r²SCAN+rVV10's energies, in the same gap, has (+1/0) shallow, about 0.014 eV from the conduction-band bottom by a hydrogen-like model.", "At a charge of +1, it has 3 Sb at 3.23 Å and 3 Te at 3.36 Å, where Sr had 3 Sb at 3.33 Å and 3 Te at 3.38 Å.", "In HSE06 some of the charge is in a band at a charge of 0, so that state is left out.", "Where La has a partly filled d or f shell, its levels are less sure, since its structures and spins come from semilocal functionals, and a hybrid too can misplace such a shell. Much of the conduction-band bottom lies on La, whose 4f levels r²SCAN+rVV10 misplaces, so the defect's levels are less sure than usual. At a charge of −1 the extra electrons spread widely from each of the search's usual starting structures that settled in PBEsol, whose conduction band lies too low. So four distorted starting structures were relaxed again at a k-point where that band lies 0.23 eV higher. None gave a settled structure with those electrons localised in the gap. A DX centre isn't ruled out.", "These further numbers aren't settled. A state at a charge of 0 isn't counted, since some of the charge is in a band. If it is counted, then by HSE06's own states, at +1 and 0, (+1/0) lies 0.28 eV inside the conduction band. The energy of so spread an electron depends on the cell. At its one k-point, the perfect crystal's lowest empty level lies 0.51 eV above the conduction-band bottom, and the electron gains up to 0.08 eV by exchange with itself."], "on_the_method": {"known_error": "This sort of defect wasn't checked systematically, but donors' levels deeper than 0.1 eV were 0.3 eV from measured ones on average, and anion vacancies' 0.5 eV."}}, "run_times": {"this_property": ["Our DFT code, r²SCAN single point, 2 runs (4 atoms): 5 s (64 k-points) and 9 s (256 k-points) on 4 vCPUs (AMD EPYC).", "Our DFT code, r²SCAN single point with band energies, 3 runs (4 atoms): from 6 s (108 k-points, bands at 4 k-points) to 13 s (196 k-points, bands at 98 k-points) on 4 vCPUs (AMD EPYC), summing to 27 s.", "Our DFT code, HSE06 single point (4 atoms, 108 k-points): 15 s on 16 vCPUs (AMD EPYC).", "Our DFT code, r²SCAN DFPT Γ-point phonons, permittivity and Born charges with their ground state (4 atoms, 196 k-points, further k-points of its own for the field's response): 38 s on 16 vCPUs (AMD EPYC).", "pydefect, finite-size charge corrections, 10 runs: 2 to 4 s each on 4 vCPUs, summing to 22 s.", "Its runs, timed or not, include those on the perfect crystal, and the semilocal search for the defect's structures."]}}